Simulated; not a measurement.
{"formula": "Cu2CdSnTe4", "space_group": "I-42m", "property": "point defect", "of": {"defect": "Cu on Cd's site"}, "method": {"name": "r²SCAN+rVV10 supercell at one k-point, searched from several starting structures in PBEsol, corrected for its size, and set against HSE06's band edges", "program": "VASP 6.6.1, with our DFT code for the band edges and the permittivity, and pydefect 0.10.1 for the correction", "known_error": "This sort of defect wasn't checked systematically, but donors' levels deeper than 0.1 eV were 0.4 eV from measured ones on average, and anion vacancies' 0.6 eV; formation energies were 0.5 eV off for Schottky and Frenkel pairs, nearly all in halides, and a like calculation of neutral oxygen vacancies was 0.8 eV off."}, "notes": ["Charges from +1 to −3 were calculated, in a supercell of 48 atoms whose images lie 11.6 Å apart. There, at one mean-value k-point, away from Γ, VASP relaxed twelve defect structures with PBEsol, and then, with r²SCAN+rVV10, the best at each charge that the defect held. A relaxation stops, often at its first step in the second functional, once it is predicted to gain under 4 meV more in the first or 8 meV in the second, and that gain is counted. One that runs out of steps may have up to 50 meV left. The size correction (after Kumagai and Oba) uses a static permittivity of 12.9 to 13.7 by axis, from our DFT code's perturbation theory with r²SCAN. That functional gives this crystal a direct gap of only 0.21 eV, so the permittivity is a rough one, from a coarse k-mesh that avoids the points of high symmetry.", "Where Cu has a partly filled d or f shell, its levels are less sure, since r²SCAN misplaces such a shell.", "Only the nearest neighbours are listed, so longer bonds may be left out.", "The remaining notes are on the crystal's structure and ground state.", "r²SCAN+rVV10 puts Cu's and Ag's filled d levels too high, so such a compound's gap is typically 0.6 to 1.1 eV too narrow, and can close.", "With spin–orbit coupling a gap in r²SCAN+rVV10 is usually too narrow, so it needn't be nearer the real one than the gap without."], "structure": {"cell": {"a": 6.218, "c": 12.299}, "sites": [["Cu", "4d", 0, 0.5, 0.25], ["Cd", "2a", 0, 0, 0], ["Sn", "2b", 0, 0, 0.5], ["Te", "8i", 0.2479, 0.2479, 0.358]], "relaxed_in": "r²SCAN+rVV10", "starting_structure": "a calculated one from the Materials Project"}, "values": {"host_band_gap_eV": 0.71, "stable_charges": [0, -1], "transition_levels": [{"charges": "0/-1", "above_valence_band_eV": 0.04, "below_conduction_band_eV": 0.67, "kind": "shallow acceptor"}], "formation_energy_with_fermi_level_at_valence_band_top_eV": {"0": 0.39, "-1": 0.43}, "formation_energy_with_fermi_level_in_mid_gap_eV": 0.08, "growth_for_these_energies": {"favours_the_defect": "most", "chemical_potentials_from_elements_at_0_K_eV": {"Cu": -0.22, "Cd": -1.03}, "in_equilibrium_with": ["the phases into which the crystal would decompose, in its place", "solid CdTe from the Materials Project", "solid Cu₅Sn₂Te₇ from the Materials Project"]}}, "ground_state": {"method": "r²SCAN+rVV10", "program": "our DFT code", "energy_above_hull_meV_per_atom": 12, "magnetic_order": "none"}, "notes_on_the_results": {"notes": ["Aligned by the mean electrostatic potential, HSE06's valence-band top lies 0.39 eV below r²SCAN+rVV10's, and its conduction-band bottom 0.12 eV above r²SCAN+rVV10's, whose gap is 0.19 eV with the supercell's settings. Spin–orbit coupling is left out, and may narrow that gap by up to a few tenths of an eV. Unless it is said below, a deep level stays put while those edges move, so its depth changes by that edge's shift.", "The level (0/−1) is shallow: no deeper state of its hole was found by a search that began in PBEsol, and a hydrogen-like model with a calculated band mass of 0.45 free-electron masses binds it by roughly 0.036 eV.", "At a charge of −1, it has 4 Te at 2.59 Å, where Cd had 4 Te at 2.82 Å.", "These energies put the crystal 12 meV per atom above its competing phases of other formulas, which is within the functional's error, so it is taken as level with them, which narrows the chemical potentials' range or fixes them.", "With the Fermi level less than 0.28 eV below the conduction-band bottom its energy is below zero, so it would form until it had pushed the Fermi level back."]}, "run_times": {"this_property": ["Our DFT code, r²SCAN single point, 2 runs (8 atoms): 9 s (36 k-points) and 13 s (144 k-points) on 4 vCPUs (AMD EPYC).", "Our DFT code, r²SCAN single point with band energies, 4 runs (8 atoms): from 9 s (5×5×5 k-mesh, bands at 3 k-points) to 23 s (5×5×5 k-mesh, bands at 61 k-points) on 4 vCPUs (AMD EPYC), summing to 54 s.", "Our DFT code, HSE06 single point with band energies, 2 runs (8 atoms, 75 k-points): 79 s (bands at 2 k-points) and 1.8 min (bands at 3 k-points) on 16 vCPUs (AMD EPYC).", "Our DFT code, HSE06 single point (8 atoms, 75 k-points): 40 s on 16 vCPUs (AMD EPYC).", "Our DFT code, r²SCAN DFPT permittivity and Born charges with their ground state (8 atoms, 32 k-points): 8.8 min on 4 vCPUs (AMD EPYC).", "Our DFT code, r²SCAN DFPT Γ-point phonons with their ground state (8 atoms, 32 k-points): 29 min on 4 vCPUs (AMD EPYC).", "pydefect, finite-size charge corrections, 11 runs: 2 to 3 s each on 4 vCPUs (AMD EPYC), summing to 23 s.", "Its runs, timed or not, include those on the perfect crystal, and any on an element, but not those behind its hull of competing phases."]}}